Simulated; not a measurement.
{"formula": "Tl2CdMoF6", "space_group": "Fm-3m", "property": "magnetic ground state among collinear orders", "method": {"name": "r²SCAN+U (U = 2.7 eV on Mo)", "program": "dft", "known_error": "On oxides and halides with a U in our tests, it told rightly whether a magnet has a net moment or is an antiferromagnet in 158 of 184, missed measured ordered moments by 0.3 μB on average, and gave an order to 10 of 11 that really have none. Its competing phases and elements may have used any of our builds. Put on one zero, their energies agreed within 0.13 meV per atom in nine of ten, but about one magnetic run in fifty ended in another state."}, "notes": ["The moments are spins alone, and a site's is that within a sphere whose radius is about 0.4 of its atom's shortest bond. That holds only a third to three quarters of a 4d or 5d ion's spin.", "The values with spin–orbit coupling rest on a further run, with no atom moved and the spins started along c. All the others leave it out."], "caution": "Some of these results are doubtful; see the notes after them.", "structure": {"cell": {"a": 8.849}, "sites": [["Tl", "8c", 0.25, 0.25, 0.25], ["Cd", "4a", 0, 0, 0], ["Mo", "4b", 0.5, 0.5, 0.5], ["F", "24e", 0.2654, 0, 0]], "relaxed_in": "r²SCAN+U (U = 2.7 eV on Mo)", "starting_structure": "a calculated one from the Alexandria database"}, "values": {"magnetic_order": "ferromagnetic", "kind_of_order_is_decided_in_this_method": false, "net_moment_μB_per_formula_unit": 3.18, "magnetisation_T": 0.21, "site_moments_μB": {"Mo": 1.79, "F": 0.03}, "spin_polarisation_at_fermi_level_percent": -7, "with_spin_orbit": {"sizes_of_spin_moments_μB": {"Mo": 1.79}, "net_spin_moment_μB_per_formula_unit": 3.32}, "without_it_on_the_same_k_points": {"sizes_of_spin_moments_μB": {"Mo": 1.79}, "net_spin_moment_μB_per_formula_unit": 3.33}, "list_of_orders": [{"order": "parallel spins", "energy_meV_per_magnetic_atom": 0}, {"order": "spins opposed in 2/3 of the Mo–Mo pairs at 6.26 Å", "energy_meV_per_magnetic_atom": 0.5}, {"order": "spins opposed in half of the Mo–Mo pairs at 6.26 Å", "energy_meV_per_magnetic_atom": 1.6}, {"order": "no moments", "energy_meV_per_magnetic_atom": 3839}]}, "ground_state": {"method": "r²SCAN+U", "program": "dft", "energy_above_hull_meV_per_atom": 111}, "notes_on_the_results": {"notes": ["By their coarse meshes of k-points, the list's energies can be several meV off.", "The polarisation is averaged over about 0.1 eV, and is negative since it favours the minority spin.", "The magnetic order is undecided, since the lowest states are too close to rank with confidence. One of them has opposed spins and no net moment, and the values are for another.", "This is the lowest state found from four collinear starts. The list's distances and energies, per Mo, are from rougher runs with fewer k-points, on the structure relaxed from parallel spins. With the full k-points, and relaxed only where that promised a gain, the best other state lies 3.2 meV per Mo higher.", "The electrons with a U may settle in several states, and this is the lowest that a search found in this cell.", "The crystal comes out as a metal with its U, which suits insulators: a U favours moments, and an order of charges or orbitals that would open a gap can be missed."]}}